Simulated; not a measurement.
{"molecule": "InMeF", "what": "The cross section and rate for the ionisation of fluoro(methyl)indium by electrons, with its polarisability, in the gas", "formula": "CH3FIn", "ligands": {"Me": "methyl"}, "about": "Each species is calculated as one molecule in vacuum, in its lowest form found. Molecules are chosen to fill series, and some have never been made.", "series": ["The ions of MMeF, in the gas", "The ions of InFX, in the gas", "The ions of InMeX, in the gas", "The ions of InMeₙF, in the gas", "The ions of InMe₂₋ₙFₙ, in the gas", "The ions of InMeFₙ, in the gas"], "method": {"structure": "The lowest form found of the neutral, a doublet, from starts that the learned potential OrbMol-v2 proposed. It was relaxed in ωB97X-D3(BJ), in PySCF.", "cross_section": "The binary-encounter-Bethe (BEB) model of Kim and Rudd (Phys. Rev. A 50, 3954), a formula with no fitted constant, on the binding and kinetic energies of Hartree–Fock orbitals from PySCF 2.15.1. Those are in def2-TZVP. The level with the largest share (99%) of the orbital that ωB97X-D3(BJ)'s ion lacks is moved to ωB97M-V's vertical ionisation energy, as is any that lies above that, and the others keep Hartree–Fock's energies, which are often too deep. The rates depend strongly on those levels, so they're rougher than the peak. It's the total over all the ions that a collision gives, but leaves out excitation followed by autoionisation. Orbitals of like energies are listed together. Atoms beyond Ne have that basis uncontracted, and SBKJC core potentials, after Huo and Kim (Chem. Phys. Lett. 319, 576). Ionisation from those cores is left out.", "on_G₀W₀'s_levels": "The same sum, on ωB97X-D3(BJ)'s orbitals in that basis, with their binding energies from PySCF's G₀W₀ (density-fitted, by analytic continuation), and with no level moved. Each estimates a band of the photoelectron spectrum, without spin–orbit coupling, though beyond about 20 eV a real band often breaks up into satellites. Levels that DFT puts deeper than 40 eV only keep DFT's energies, and are marked so. A level's make-up is Löwdin's, in the free atoms' orbitals. Each spin has levels of its own, which only roughly stand for the ion's multiplets.", "dipole_and_polarisability": "ωB97M-V without its VV10 term, in PySCF, with all electrons in x2c-TZVPPall and diffuse functions. The polarisability is the electronic part alone, from the dipole in small static fields."}, "checks_against_measurements": ["On 13 measured peak cross sections of main-group molecules (etchants, CO2 and halides of Si, Ga, Ge and Sn), BEB on Hartree–Fock's levels is off by a mean of 1.54 Å² (20.6%), and it misses the limits that were set beforehand (20% in values, 50% in their differences, and 85% of those with the right sign). Its mean signed error is -9.8%, and its largest is 3.71 Å². Its differences between related molecules are 38% off, and 10 of the 11 that are clearly not zero have the right sign. On those 13, BEB on G₀W₀'s levels is off by 22.7%, and misses the limits too. On 7 more (alcohols, oxides of nitrogen and C2H2), which are too few to judge, the two are off by 12.5% and 20.6%, or 16.1% and 19.5% with a rough value for SiMe4.", "The rates, and the cross sections away from the peak, aren't checked.", "On 240 measured photoelectron bands up to 20 eV, of 50 small closed-shell molecules with no metal (matched in order), G₀W₀ is off by a mean of 0.24 eV (1.6%) and at most 1.0 eV, which passes the limit of 3% that was set beforehand. On 58 measured first bands of closed shells, many with heavy atoms, G₀W₀ is off by a mean of 0.15 eV (1.3%) and at most 0.5 eV, which passes the limit of 3% that was set beforehand. Radicals' aren't checked.", "On 16 measured polarisabilities (of hydrides, halides, three metallocenes and OsO4), ωB97M-V is off by a mean of 0.31 Å³ (3.6%), which passes the limit of 6% that was set beforehand, as do its trends. It had no case like this one, so this counts as unchecked."], "vertical_ionisation_energy_eV": {"ωB97M-V": 8.19, "PBE0-D3(BJ)": 8.21, "r²SCAN-D4": 8.24, "B2GP-PLYP-D3(BJ)": 8.18, "CCSD(T)": 8.17}, "Hartree–Fock_orbitals_[binding_eV,kinetic_eV,electrons]": [[8.5, 25.0, 1, "moved to the ionisation energy"], [10.7, 30.9, 1], [12.6, 38.5, 1], [14.7, 79.9, 4], [15.2, 45.1, 1], [15.5, 27.1, 2], [15.6, 31.5, 1], [15.7, 54.2, 1], [16.1, 63.6, 1], [24.8, 38.5, 1], [25.6, 44.4, 1], [28.1, 121.8, 9], [28.5, 111.8, 1], [39.6, 104.1, 2], [97.5, 89.6, 6], [144.8, 59.7, 2], [305.6, 435.9, 2], [712.4, 1013.4, 2]], "BEB_cross_section_Å²": {"10 eV": 0.229, "12 eV": 0.54, "15 eV": 1.09, "20 eV": 2.61, "30 eV": 4.8, "50 eV": 6.99, "70 eV": 7.67, "100 eV": 7.73, "200 eV": 6.59, "500 eV": 4.16, "1000 eV": 2.62}, "its_peak": {"eV": 86, "Å²": 7.78}, "BEB_rate_coefficient_for_Maxwellian_electrons_m³_per_s": {"kT = 2 eV": {"value": 2.9e-16, "with_the_methods'_highest_and_lowest_ionisation_energies": [2.8e-16, 2.9e-16]}, "kT = 3 eV": {"value": 1.8e-15, "with_the_methods'_highest_and_lowest_ionisation_energies": [1.8e-15, 1.8e-15]}, "kT = 5 eV": {"value": 1e-14, "with_the_methods'_highest_and_lowest_ionisation_energies": [1e-14, 1e-14]}, "kT = 10 eV": {"value": 5e-14, "with_the_methods'_highest_and_lowest_ionisation_energies": [5e-14, 5e-14]}}, "on_G₀W₀'s_levels": {"G₀W₀_levels_[binding_eV,kinetic_eV,electrons,make-up]": [[8.3, 30.3, 1, "36% In 5s, 24% In 5p"], [10.7, 44.3, 1, "42% C 2p, 27% F 2p"], [11.6, 55.1, 1, "42% F 2p, 37% C 2p"], [12.6, 80.3, 4, "94% F 2p"], [13.8, 58.2, 1, "56% F 2p, 22% In 5s"], [14.3, 47.9, 1, "39% F 2p, 25% In 5s"], [14.6, 26.8, 2, "58% C 2p, 38% H 1s"], [14.6, 29.9, 1, "54% C 2p, 34% H 1s"], [14.7, 33.8, 1, "49% C 2p, 29% H 1s"], [22.3, 47.6, 2, "44% C 2s, 35% H 1s"], [24.8, 119.6, 9, "97% In 4d"], [25.0, 106.5, 1, "85% In 4d"], [33.6, 104.9, 2, "91% F 2s"], [85.2, 89.8, 6, "100% In 4p", "DFT's"], [128.3, 60.5, 2, "99% In 4s", "DFT's"], [279.7, 435.5, 2, "99% C 1s", "DFT's"], [671.1, 1012.9, 2, "100% F 1s", "DFT's"]], "BEB_cross_section_Å²": {"10 eV": 0.191, "12 eV": 0.47, "15 eV": 1.24, "20 eV": 3.01, "30 eV": 5.53, "50 eV": 7.97, "70 eV": 8.69, "100 eV": 8.75, "200 eV": 7.44, "500 eV": 4.69, "1000 eV": 2.94}, "its_peak": {"eV": 86, "Å²": 8.8}, "BEB_rate_coefficient_for_Maxwellian_electrons_m³_per_s": {"kT = 2 eV": 2.8e-16, "kT = 3 eV": 1.9e-15, "kT = 5 eV": 1.1e-14, "kT = 10 eV": 5.7e-14}, "agreement": "Its first level, at 8.26 eV, is 1% above ωB97M-V's vertical ionisation energy. Its peak is 13% above that on Hartree–Fock's levels, and its rate at kT = 3 eV is 5% above theirs."}, "in_ωB97M-V": {"dipole_moment_D": 3.47, "mean_polarisability_Å³": 8.65}, "atoms_in_ωB97X-D3(BJ)_Å": "In 0.000 0.000 0.000; C 1.249 1.794 0.243; H 1.283 2.299 -0.722; H 0.828 2.448 1.004; H 2.239 1.434 0.525; F 1.097 -1.539 -0.597", "run_times": ["ωB97X-D3(BJ) relaxations of a neutral species, with its vibrations, and its single points in four functionals and with spin–orbit coupling, and its ions at that structure, its Hartree–Fock orbitals and its dipole in small fields, in PySCF (6 atoms): 472 s on 4 vCPUs (Intel Xeon).", "ωB97X-D3(BJ) single points of a neutral and its cation, with the neutral's Hartree–Fock orbitals and G0W0 levels, in PySCF (6 atoms): 16 s on 4 vCPUs (AMD EPYC)."]}